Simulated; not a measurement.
{"formula": "Li7Fe5O12", "space_group": "C2", "property": "electric field gradients and quadrupole couplings", "method": {"name": "r²SCAN+U (U = 2.5 eV on Fe)", "program": "dft", "known_error": "In our tests on 74 crystals, none a known magnet or with a U, 83 quadrupole couplings lay typically 10% from the measured ones, but small ones can be far off, and in four salts with nearly degenerate d orbitals Fe's Mössbauer splittings were mostly 1.6 to 3 times too large."}, "notes": ["The gradients are for atoms at rest. Vzz is the tensor's principal value of largest size. A coupling is the size of eQVzz/h, for the isotope's tabulated quadrupole moment Q (Stone, IAEA, INDC(NDS)-0833, 2021). A site's number counts its element's sites in the structure's order.", "The gradients are those of the magnetic state, whose order, uneven filling of the orbitals or slight distortion can give a site a gradient or an asymmetry that the structure's symmetry forbids. Where it makes a site's atoms differ, the largest is given. An NQR line leaves out the hyperfine field of that order, which would split it.", "The remaining notes are on the crystal's structure and ground state.", "In our tests on oxides, the gap in r²SCAN with a U missed measured ones by 0.5 eV on average, and was about as often too wide as too narrow.", "r²SCAN+U can choose the wrong magnetic order, or give one to a crystal that really has none."], "caution": "Some of these results are doubtful; see the notes after them.", "structure": {"cell": {"a": 5.165, "b": 8.584, "c": 9.481, "beta": 98.09}, "sites": [["Li", "2a", 0, 0, 0], ["Li", "2a", 0, 0.3263, 0], ["Li", "2b", 0, 0.4939, 0.5], ["Li", "4c", 0.2405, 0.6594, 0.7512], ["Li", "4c", 0.2408, 0.8339, 0.2411], ["Fe", "2a", 0, 0.6708, 0], ["Fe", "2b", 0, 0.1661, 0.5], ["Fe", "2b", 0, 0.822, 0.5], ["Fe", "4c", 0.2449, 0.4923, 0.2441], ["O", "4c", 0.0961, 0.9946, 0.3685], ["O", "4c", 0.098, 0.5113, 0.8764], ["O", "4c", 0.121, 0.8262, 0.8806], ["O", "4c", 0.1414, 0.3273, 0.3776], ["O", "4c", 0.1443, 0.6601, 0.3817], ["O", "4c", 0.1716, 0.1619, 0.8881]], "relaxed_in": "r²SCAN+U (U = 2.5 eV on Fe)", "starting_structure": "a calculated one from the Materials Project"}, "values": {"sites": {"Li1": {"Vzz_1e21_V_per_m2": 0.146, "asymmetry": 0.39, "Vzz_axis": "at 79° to its shortest bond (to O)", "isotope": "7Li", "quadrupole_coupling_size_MHz": 0.142, "highest_NQR_line_MHz": 0.073}, "Li2": {"Vzz_1e21_V_per_m2": 0.072, "asymmetry": 0.13, "Vzz_axis": "at 72° to its shortest bond (to O)", "isotope": "7Li", "quadrupole_coupling_size_MHz": 0.07, "highest_NQR_line_MHz": 0.035}, "Li3": {"Vzz_1e21_V_per_m2": 0.156, "asymmetry": 0.21, "Vzz_axis": "at 87° to its shortest bond (to O)", "isotope": "7Li", "quadrupole_coupling_size_MHz": 0.151, "highest_NQR_line_MHz": 0.076}, "Li4": {"Vzz_1e21_V_per_m2": 0.197, "asymmetry": 0.3, "Vzz_axis": "at 90° to its shortest bond (to O)", "isotope": "7Li", "quadrupole_coupling_size_MHz": 0.19, "highest_NQR_line_MHz": 0.097}, "Li5": {"Vzz_1e21_V_per_m2": -0.093, "asymmetry": 0.16, "Vzz_axis": "towards a neighbouring O", "isotope": "7Li", "quadrupole_coupling_size_MHz": 0.09, "highest_NQR_line_MHz": 0.045}, "Fe1": {"Vzz_1e21_V_per_m2": -1.68, "asymmetry": 0.11}, "Fe2": {"Vzz_1e21_V_per_m2": -0.75, "asymmetry": 0.39}, "Fe3": {"Vzz_1e21_V_per_m2": 0.92, "asymmetry": 0.31}, "Fe4": {"Vzz_1e21_V_per_m2": 4.39, "asymmetry": 0.9}, "O1": {"Vzz_1e21_V_per_m2": 1.14, "asymmetry": 0.88, "isotope": "17O", "quadrupole_coupling_size_MHz": 0.706, "highest_NQR_line_MHz": 0.19}, "O2": {"Vzz_1e21_V_per_m2": 8.85, "asymmetry": 0.59, "isotope": "17O", "quadrupole_coupling_size_MHz": 5.48, "highest_NQR_line_MHz": 1.55}, "O3": {"Vzz_1e21_V_per_m2": 13.6, "asymmetry": 0.08, "isotope": "17O", "quadrupole_coupling_size_MHz": 8.43, "highest_NQR_line_MHz": 2.52}, "O4": {"Vzz_1e21_V_per_m2": -4.5, "asymmetry": 0.83, "isotope": "17O", "quadrupole_coupling_size_MHz": 2.78, "highest_NQR_line_MHz": 0.757}, "O5": {"Vzz_1e21_V_per_m2": -4.84, "asymmetry": 1.0, "isotope": "17O", "quadrupole_coupling_size_MHz": 2.99, "highest_NQR_line_MHz": 0.792}, "O6": {"Vzz_1e21_V_per_m2": 9.21, "asymmetry": 0.45, "isotope": "17O", "quadrupole_coupling_size_MHz": 5.7, "highest_NQR_line_MHz": 1.65}}}, "ground_state": {"method": "r²SCAN+U", "program": "dft", "energy_above_hull_meV_per_atom": 16, "magnetic_order": "antiferromagnetic", "kind_of_order_is_decided_in_this_method": false}, "notes_on_the_results": {"notes": ["Where the asymmetry is near 1, Vzz's sign and axis say little.", "The remaining notes are on the crystal's structure and ground state.", "The magnetic order is undecided, since the lowest states are too close to rank with confidence."]}, "run_times": {"this_property": ["r²SCAN+U single point with electric field gradients (48 atoms, 96 k-points, spin-polarised): 1.8 min on 16 vCPUs (Intel Xeon)."]}}